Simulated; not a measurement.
{"formula": "RbBr", "space_group": "Fm-3m", "property": "the gap, split-off energies, and Rashba and valley splittings of an insulator", "method": {"name": "a study of the band edges with spin–orbit coupling, starting from the crystal as relaxed in r²SCAN+rVV10", "program": "dft", "settings": {"functional": "r2SCAN"}, "run_in": "r²SCAN with spin–orbit coupling", "as_run": ["The DFT code calculated the crystal again in r²SCAN with spin–orbit coupling, self-consistently and with no atom moved."], "in_general": "The DFT code finds the band edges self-consistently with spin–orbit coupling, on the ground state's structure. A Rashba or other linear coefficient is half the slope at which the spins' branches part, from where time reversal joins them. In r²SCAN, split-off energies lie typically 5% under the measurements in Carrier and Wei (arXiv:cond-mat/0403409). One giant Rashba splitting matches Sakano's photoemission (arXiv:1205.3005). The gaps are too narrow. The DFT code gives the levels and spins. Our own scripts take their differences and slopes, and take the crystal field out of a split-off energy by Hopfield's model."}, "notes": ["The DFT code calculated the crystal again in r²SCAN with spin–orbit coupling, self-consistently and with no atom moved.", "The crystal has an inversion, which with time reversal keeps every level twofold, so no band's spins are split."], "values": {"band_gap_with_spin–orbit_coupling_in_r²SCAN_in_eV": 4.82, "split-off_energy_of_the_valence_edge_in_r²SCAN_in_eV": 0.49, "spin_splitting_at_the_valence_edge_in_r²SCAN_in_meV": 0, "linear_coefficient_of_the_valence_edge's_spin_splitting_in_r²SCAN_in_eV_Å": 0, "share_of_Rashba's_pattern_in_the_valence_edge's_spins_in_r²SCAN_in_%": 0, "share_of_the_valence_edge's_spins_on_one_axis_in_r²SCAN_in_%": null, "overall_share_of_the_valence_edge's_spins_on_one_axis_in_r²SCAN_in_%": null, "split-off_energy_of_the_conduction_edge_in_r²SCAN_in_eV": null, "spin_splitting_at_the_conduction_edge_in_r²SCAN_in_meV": 0, "linear_coefficient_of_the_conduction_edge's_spin_splitting_in_r²SCAN_in_eV_Å": 0, "share_of_Rashba's_pattern_in_the_conduction_edge's_spins_in_r²SCAN_in_%": 0, "share_of_the_conduction_edge's_spins_on_one_axis_in_r²SCAN_in_%": null, "overall_share_of_the_conduction_edge's_spins_on_one_axis_in_r²SCAN_in_%": null, "valley_splitting_of_the_valence_edge_in_r²SCAN_in_meV": 0}, "structure": {"cell": {"a": 6.847}, "sites": [["Rb", "4a", 0, 0, 0], ["Br", "4b", 0.5, 0.5, 0.5]], "relaxed_in": "r²SCAN+rVV10", "starting_structure": "a measured one from the Crystallography Open Database"}, "notes_on_the_results": {"notes": ["Band gap with the coupling: 4.82 eV, direct, at Γ, against 4.98 eV without it.", "Without the coupling, the valence edge at Γ is a threefold level. With it, the edge there is fourfold, counting spins, and a twofold level lies 490 meV lower, which is the split-off energy.", "Without the coupling, the conduction edge isn't a threefold level that lies clear of the other bands, so it gets no split-off energy."]}, "run_times": {"this_calculation": ["r²SCAN single point, 2 runs (2 atoms): 1 s (5×5×5 k-mesh) and 3 s (8×8×8 k-mesh) on 4 vCPUs (Intel Xeon).", "r²SCAN single point with band energies, 2 runs (2 atoms, 5×5×5 k-mesh): 1 s (bands at 2 k-points) and 2 s (bands at 47 k-points) on 4 vCPUs (Intel Xeon).", "r²SCAN+SOC single point with band energies (2 atoms, 5×5×5 k-mesh, with a search for the band edges over many further k-points): 6 s on 4 vCPUs (Intel Xeon).", "Together these used 52 vCPU-seconds."]}}